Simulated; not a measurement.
{"formula": "Zn2V2O7", "space_group": "C2/m", "property": "core-level binding energy in X-ray photoemission", "of": {"line": "O 1s"}, "method": {"name": "HSE06 without the valence electrons' spin–orbit coupling, with a core electron taken out of one atom in a supercell of 55 atoms, and the valence electrons relaxed (ΔSCF)", "program": "dft", "known_error": "In our tests without moments, this calculation in HSE06 missed 25 measured lines of B to Ti by 0.45 eV on average, mostly on the low side."}, "notes": ["The hole leaves the supercell charged. The DFT code adds 0.49 eV for its periodic images, with the electrons' permittivity of 4.7 to 5.1 that it gives in r²SCAN.", "Counted from the valence band's top, an energy tells as much of that top as of the atom's charge, and a spectrum that is counted from the Fermi level would lie higher.", "The sites of O are numbered as the structure lists them, and a value without a site is the mean over its atoms.", "The energies are the calculation's own, with no measured line to set their scale. In the supercell, the DFT code's search for a lower state of the electrons was off. Satellites, vibrations and surfaces are left out.", "The remaining notes are on the crystal's structure and ground state.", "In our tests on thirteen oxides of pentavalent V, the gap in r²SCAN was from 13% narrower than the measured one to 30% wider, and more often wider."], "values": {"binding_energy_from_the_valence_band_top_eV": 526.78, "binding_energy_from_the_valence_band_top_by_site_eV": {"O1": 527.24, "O2": 526.77, "O3": 526.67}, "counted_from": "the valence band's top"}, "structure": {"cell": {"a": 6.577, "b": 8.435, "c": 4.98, "beta": 105.4}, "sites": [["Zn", "4g", 0, 0.3146, 0], ["V", "4i", 0.2352, 0, 0.4004], ["O", "2c", 0, 0, 0.5], ["O", "4i", 0.4223, 0, 0.7234], ["O", "8j", 0.2223, 0.1672, 0.2091]], "relaxed_in": "r²SCAN", "starting_structure": "a calculated one from the Materials Project"}, "ground_state": {"method": "r²SCAN", "program": "dft", "energy_above_hull_meV_per_atom": 23, "magnetic_order": "none"}, "notes_on_the_results": {"notes": ["The same calculation in plain r²SCAN gives a mean of 528.20 eV. Part of that difference is the core's own, and alike in all of the element's crystals.", "The remaining notes are on the crystal's structure and ground state.", "The crystal lies 23 meV per atom above another structure of this formula, one from the Materials Project in space group C2/c."]}, "run_times": {"this_property": ["HSE06 single point (11 atoms, 30 k-points): 16 s on 16 vCPUs (AMD EPYC).", "r²SCAN DFPT permittivity and Born charges with their ground state (11 atoms, 144 k-points, 288-point k-mesh for the field's response in a reduced basis): 3.3 min on 16 vCPUs (AMD EPYC).", "pydefect, image-charge correction: 2 s on 4 vCPUs (AMD EPYC).", "HSE06 ΔSCF core-level binding energy from a ground state and a spin-polarised core-hole run, 3 runs (55 atoms, 6 k-points): 7.0 to 9.6 min each on 16 vCPUs (AMD EPYC), summing to 25 min.", "r²SCAN single point (11 atoms, 30 k-points): 4 s on 4 vCPUs (AMD EPYC).", "r²SCAN ΔSCF core-level binding energy from a ground state and a spin-polarised core-hole run, 3 runs (55 atoms, 6 k-points): 27 to 33 s each on 16 vCPUs (AMD EPYC), summing to 92 s.", "Together these used 8.0 vCPU-hours."]}}